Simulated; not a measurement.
{"material": "amorphous SiO₂/largely crystalline HfO₂ with an oxide layer of 50% In and 50% Ti", "family": "dipole layers between amorphous silica and largely crystalline hafnia", "design": {"dopant": "In", "codopant": "Ti", "share": 50}, "added_cations_1e14_per_cm2": {"In": 3.63, "Ti": 3.63}, "method": "Learned potentials made this structure. NEP89 quenched the two films, and PET-MAD relaxed them, and then, with every mass set to 25 u, melted the middle of the stack at 5000 K, held it at 3200 K for 4.5 ps, cooled it to 1400 K in 9 ps and then to 100 K, and relaxed it. r²SCAN at 500 eV (PAW, Γ point, dipole correction) then relaxed it for up to 12 steps, towards 0.12 eV/Å. Atoms tagged 0 stayed where the potentials put them, and those tagged 2 moved as one body. The undoped stacks' and crystalline oxides' values were calculated beforehand in the DFT code, with the same PAW files. A threshold shift is the vacuum step of a blank, which is the same stack with a layer of HfO₂, less this stack's.", "check_against_measurements": "This method missed its check: for six elements, differences between mean shifts were 0.32 V off, where 0.25 was allowed and predicting no change gives 0.44. That supports a large change's direction, and not its size. The other quantities are unchecked. No measured shift was compared for In. Measured with Ti alone, in other stacks: about +0.25 V for 1 nm of its oxide (Maeng et al., Applied Physics Letters 96, 082905, 2010).", "limits": "There is no silicon channel, gate metal or fixed charge, and the layer was put at the interface by hand. The potentials have no explicit long-range electrostatics. PET-MAD's energies favour large dipoles more than r²SCAN's do, so it probably exaggerates differences between layers. The slab's free faces can set its gap. The melt's height is fixed by an assumed volume for each oxide, which the added thickness mostly repeats.", "note": "This is one small glass. Its step scatters from glass to glass by 0.6 to 1.2 V, depending on the layer, so only the mean of many is a prediction. A state's shares are as the DFT code divides it among the atoms, and another division would give other shares.", "zero_of_the_shifts": "The blank only adds HfO₂ to HfO₂, which should shift nothing, yet its vacuum step lies 0.26 ± 0.05 V from that of the stack with no layer, for an unknown cause. So the zero of these shifts is unsure by about that much, and those from the blank were mostly more negative than the measured ones. This layer's mean shift is negative from the blank and positive from the stack with no layer, so the calculation doesn't show which way it moves a threshold.", "threshold_shift_of_all_cells_V": {"mean": -0.048, "standard_error": 0.059, "cells": 126, "mean_from_the_stack_with_no_layer": 0.223}, "r2SCAN": {"vacuum_step_hafnia_less_silica_eV": -1.26, "slab_gap_eV": 3.706, "highest_filled_state_shares": {"Si": 0.01, "O": 0.96, "Hf": 0.01, "In": 0.01, "Ti": 0.01}, "lowest_empty_state_shares": {"Si": 0.02, "O": 0.46, "Hf": 0.06, "In": 0.29, "Ti": 0.17}, "threshold_shift_V": -0.159, "largest_force_left_eV_per_angstrom": 0.075, "dopants": {"In": {"effective_coordination_number": 4.22, "oxygen_bond_angstrom": 2.096, "share_of_its_oxygens_on_Si": 0.5, "share_of_its_oxygens_on_Hf": 0.44}, "Ti": {"effective_coordination_number": 3.92, "oxygen_bond_angstrom": 1.837, "share_of_its_oxygens_on_Si": 0.33, "share_of_its_oxygens_on_Hf": 0.33}}, "Si_O_Si_bridges": 42, "oxygens_on_one_Si": 12, "O_O_bonds": 0}, "structure_from_the_learned_potentials": {"cell_angstrom": [10.5, 10.5, 29.0], "elements": "Si O O Si Si Si Si O O Si Si O Si O O O O O O Si O O Si O O O O Si O Si O Si O O O O O O Si O O O Si O Si O Si Si O Si O Si Si O O Si O O O O O O O Si O Si O O O O O O O O O Hf Hf Hf O O O Hf O Hf O Hf O Hf Hf Hf O O O Hf O O Hf Hf O O Hf Hf O O O Hf O O Hf O O Hf O O O O O Hf Hf O O Hf O O Hf O O Hf Hf O O O O O O O O O O O Hf O O O In O O O O O O Ti O In O Ti O Ti O O O O Ti O In In", "tags": "0001100000110101011101100110010111110111010011111000110111100100101010101212122222122221221121121121212111221112112121221122122221112112112111221111111111111111111111", "positions_angstrom": [[0.76, 0.581, 5.94], [4.452, 4.374, 8.106], [8.65, 3.185, 6.829], [5.636, 3.507, 11.899], [0.516, 3.672, 9.719], [4.683, 7.5, 6.639], [5.706, 1.906, 6.032], [0.191, 9.733, 6.647], [2.17, 0.05, 5.287], [8.631, 1.666, 6.24], [2.967, 2.127, 13.367], [4.4, 2.915, 13.196], [9.533, 9.768, 7.789], [2.39, 1.632, 11.922], [4.379, 6.017, 6.026], [7.706, 1.111, 13.472], [1.183, 1.844, 6.865], [8.466, 1.171, 10.839], [8.139, 7.054, 14.433], [4.9, 6.875, 16.317], [5.341, 3.475, 5.768], [5.235, 6.032, 9.753], [7.302, 0.91, 11.927], [3.704, 10.429, 7.542], [3.813, 7.754, 7.995], [4.613, 8.228, 10.617], [9.454, 5.593, 12.396], [9.352, 4.511, 7.433], [2.787, 3.875, 6.129], [3.069, 0.517, 11.001], [4.206, 8.718, 5.649], [1.011, 9.069, 11.855], [10.116, 10.133, 9.254], [3.204, 0.886, 14.378], [4.552, 6.859, 17.992], [10.395, 10.272, 11.765], [7.197, 1.58, 5.49], [0.599, 7.536, 11.411], [4.042, 4.766, 9.612], [5.701, 10.167, 9.379], [8.646, 0.603, 7.482], [4.287, 3.861, 10.889], [1.56, 3.396, 7.076], [2.054, 3.38, 8.622], [4.049, 7.222, 9.518], [3.637, 1.221, 9.648], [0.482, 5.952, 11.978], [5.434, 9.618, 10.902], [8.291, 4.508, 14.959], [7.62, 7.162, 7.788], [9.89, 1.242, 5.247], [4.726, 0.668, 8.572], [6.759, 5.919, 10.545], [0.238, 2.116, 10.143], [8.622, 8.436, 7.785], [9.954, 0.697, 10.486], [7.485, 6.76, 9.357], [4.368, 10.446, 11.77], [6.163, 1.995, 11.574], [9.582, 4.357, 9.029], [0.354, 4.46, 6.798], [1.497, 9.031, 13.422], [4.675, 0.869, 5.313], [4.265, 4.461, 6.482], [5.728, 5.45, 16.256], [3.661, 10.243, 5.917], [2.944, 6.024, 9.726], [8.454, 5.859, 7.204], [2.128, 9.69, 10.799], [5.608, 1.663, 7.649], [6.81, 9.839, 11.697], [6.298, 7.531, 6.901], [2.121, 3.336, 18.05], [6.533, 1.605, 23.751], [7.169, 6.916, 18.151], [5.095, 1.604, 22.225], [5.979, 1.464, 18.177], [10.35, 5.099, 22.221], [6.207, 10.353, 21.938], [8.978, 5.098, 23.689], [3.681, 6.859, 21.746], [10.345, 1.603, 22.222], [1.772, 6.763, 18.144], [5.093, 8.605, 22.231], [3.679, 10.357, 21.743], [7.68, 10.352, 23.323], [8.94, 3.344, 21.738], [3.286, 6.814, 19.656], [7.683, 6.851, 23.323], [7.684, 3.348, 23.321], [0.468, 4.628, 16.279], [1.142, 8.63, 16.119], [3.722, 8.609, 23.703], [0.913, 4.957, 18.384], [7.529, 5.113, 19.916], [8.933, 6.854, 21.739], [3.378, 10.333, 19.64], [8.674, 10.401, 19.595], [1.281, 8.604, 23.75], [10.073, 5.228, 19.93], [2.43, 6.854, 23.328], [8.676, 3.412, 19.621], [6.216, 3.352, 21.93], [10.029, 1.587, 20.103], [7.522, 8.66, 19.926], [3.531, 3.303, 19.62], [0.967, 3.351, 21.93], [6.539, 5.1, 23.751], [0.864, 1.509, 18.389], [2.042, 10.311, 18.069], [7.706, 3.913, 17.696], [2.432, 3.351, 23.324], [5.92, 8.169, 16.351], [10.039, 10.37, 18.147], [0.96, 6.853, 21.937], [4.777, 8.555, 20.072], [0.958, 10.354, 21.937], [8.656, 6.952, 19.62], [2.428, 10.355, 23.327], [8.974, 8.604, 23.694], [3.516, 3.767, 15.827], [6.027, 8.686, 18.469], [3.723, 1.604, 23.699], [3.688, 3.35, 21.742], [6.132, 5.106, 18.389], [6.208, 6.854, 21.94], [1.287, 5.101, 23.75], [10.344, 8.604, 22.223], [5.099, 5.101, 22.226], [2.318, 5.012, 19.902], [10.077, 3.254, 18.189], [10.075, 8.559, 20.05], [8.93, 10.354, 21.736], [4.822, 5.158, 20.037], [4.824, 1.556, 20.045], [6.534, 8.603, 23.753], [7.248, 10.27, 18.038], [0.88, 4.747, 10.877], [1.281, 1.607, 23.752], [7.519, 1.75, 19.514], [0.812, 8.631, 18.264], [2.261, 8.57, 19.829], [3.727, 5.102, 23.695], [8.973, 1.598, 23.696], [1.792, 7.279, 14.658], [1.199, 1.627, 16.322], [8.36, 9.8, 15.585], [9.07, 2.038, 15.866], [1.748, 3.024, 13.976], [5.039, 3.328, 18.204], [6.325, 4.304, 13.244], [7.786, 0.907, 15.272], [2.3, 1.599, 19.861], [8.153, 7.879, 16.256], [1.455, 5.892, 13.264], [7.91, 5.71, 13.356], [6.253, 1.826, 16.094], [9.081, 3.77, 16.318], [6.938, 6.629, 11.954], [6.737, 4.329, 10.778], [4.736, 10.339, 18.118], [3.678, 6.994, 15.343], [1.837, 3.338, 15.763], [9.619, 7.353, 17.777], [1.677, 10.404, 15.233], [5.421, 3.611, 15.054]]}, "structure_after_r2SCAN": {"cell_angstrom": [10.5, 10.5, 29.0], "elements": "Si O O Si Si Si Si O O Si Si O Si O O O O O O Si O O Si O O O O Si O Si O Si O O O O O O Si O O O Si O Si O Si Si O Si O Si Si O O Si O O O O O O O Si O Si O O O O O O O O O Hf Hf Hf O O O Hf O Hf O Hf O Hf Hf Hf O O O Hf O O Hf Hf O O Hf Hf O O O Hf O O Hf O O Hf O O O O O Hf Hf O O Hf O O Hf O O Hf Hf O O O O O O O O O O O Hf O O O In O O O O O O Ti O In O Ti O Ti O O O O Ti O In In", "tags": "0001100000110101011101100110010111110111010011111000110111100100101010101212122222122221221121121121212111221112112121221122122221112112112111221111111111111111111111", "positions_angstrom": [[0.76, 0.581, 5.94], [4.452, 4.374, 8.106], [8.65, 3.185, 6.829], [5.643, 3.514, 11.784], [0.523, 3.67, 9.693], [4.683, 7.5, 6.639], [5.706, 1.906, 6.032], [0.191, 9.733, 6.647], [2.17, 0.05, 5.287], [8.631, 1.666, 6.24], [2.997, 2.178, 13.234], [4.445, 2.911, 13.058], [9.533, 9.768, 7.789], [2.367, 1.626, 11.838], [4.379, 6.017, 6.026], [7.733, 1.237, 13.337], [1.183, 1.844, 6.865], [8.456, 1.143, 10.722], [8.291, 7.127, 14.183], [4.932, 7.076, 15.979], [5.341, 3.475, 5.768], [5.207, 6.059, 9.685], [7.295, 0.94, 11.819], [3.704, 10.429, 7.542], [3.813, 7.754, 7.995], [4.585, 8.219, 10.64], [9.384, 5.627, 12.096], [9.352, 4.511, 7.433], [2.787, 3.875, 6.129], [3.063, 0.52, 10.932], [4.206, 8.718, 5.649], [1.029, 9.095, 11.737], [10.154, 10.124, 9.229], [3.244, 0.99, 14.3], [4.578, 7.051, 17.654], [10.413, 10.297, 11.715], [7.197, 1.58, 5.49], [0.608, 7.566, 11.292], [4.005, 4.792, 9.58], [5.675, 10.134, 9.367], [8.646, 0.603, 7.482], [4.268, 3.884, 10.839], [1.56, 3.396, 7.076], [2.054, 3.38, 8.622], [4.022, 7.245, 9.517], [3.661, 1.269, 9.624], [0.449, 5.984, 11.851], [5.415, 9.608, 10.902], [8.329, 4.574, 14.688], [7.62, 7.162, 7.788], [9.89, 1.242, 5.247], [4.726, 0.668, 8.572], [6.712, 5.936, 10.48], [0.236, 2.123, 10.11], [8.622, 8.436, 7.785], [9.964, 0.705, 10.435], [7.478, 6.79, 9.347], [4.337, 10.448, 11.741], [6.157, 2.004, 11.413], [9.582, 4.357, 9.029], [0.354, 4.46, 6.798], [1.586, 9.094, 13.267], [4.675, 0.869, 5.313], [4.265, 4.461, 6.482], [5.768, 5.655, 15.931], [3.661, 10.243, 5.917], [2.918, 6.049, 9.718], [8.454, 5.859, 7.204], [2.124, 9.711, 10.656], [5.608, 1.663, 7.649], [6.795, 9.865, 11.68], [6.298, 7.531, 6.901], [2.095, 3.56, 17.75], [6.484, 1.808, 23.426], [7.183, 7.102, 17.823], [5.046, 1.806, 21.9], [5.949, 1.656, 17.9], [10.302, 5.302, 21.896], [6.158, 10.555, 21.613], [8.929, 5.3, 23.364], [3.632, 7.062, 21.421], [10.296, 1.806, 21.897], [1.817, 6.96, 17.825], [5.044, 8.808, 21.906], [3.63, 10.56, 21.418], [7.631, 10.555, 22.998], [8.89, 3.546, 21.413], [3.292, 7.018, 19.326], [7.634, 7.054, 22.998], [7.635, 3.551, 22.996], [0.455, 4.834, 16.005], [1.04, 8.756, 15.887], [3.673, 8.812, 23.378], [0.889, 5.192, 18.098], [7.488, 5.308, 19.609], [8.884, 7.056, 21.414], [3.353, 10.522, 19.31], [8.643, 10.606, 19.272], [1.232, 8.807, 23.425], [10.044, 5.422, 19.644], [2.381, 7.056, 23.003], [8.647, 3.612, 19.317], [6.167, 3.554, 21.605], [9.99, 1.788, 19.784], [7.488, 8.864, 19.57], [3.495, 3.515, 19.293], [0.918, 3.554, 21.605], [6.49, 5.302, 23.426], [0.836, 1.709, 18.079], [2.033, 10.491, 17.716], [7.702, 4.103, 17.397], [2.383, 3.554, 22.999], [5.959, 8.362, 16.017], [10.033, 10.553, 17.857], [0.91, 7.056, 21.612], [4.754, 8.74, 19.729], [0.908, 10.557, 21.612], [8.626, 7.136, 19.32], [2.379, 10.557, 23.002], [8.925, 8.806, 23.369], [3.513, 4.05, 15.57], [6.016, 8.89, 18.116], [3.674, 1.807, 23.374], [3.64, 3.553, 21.417], [6.115, 5.309, 18.069], [6.159, 7.057, 21.615], [1.238, 5.304, 23.425], [10.295, 8.807, 21.898], [5.05, 5.304, 21.902], [2.294, 5.224, 19.606], [10.075, 3.463, 17.912], [10.032, 8.751, 19.744], [8.881, 10.557, 21.411], [4.794, 5.373, 19.704], [4.782, 1.756, 19.727], [6.485, 8.805, 23.428], [7.242, 10.493, 17.682], [0.923, 4.749, 10.825], [1.232, 1.81, 23.427], [7.492, 1.95, 19.215], [0.788, 8.804, 17.997], [2.232, 8.773, 19.528], [3.678, 5.305, 23.37], [8.924, 1.801, 23.371], [1.748, 7.365, 14.498], [1.182, 1.845, 16.043], [8.477, 9.889, 15.334], [9.054, 2.125, 15.725], [1.791, 3.138, 13.751], [5.024, 3.533, 17.89], [6.341, 4.34, 13.089], [7.791, 0.976, 15.128], [2.274, 1.788, 19.527], [8.209, 7.98, 15.981], [1.32, 5.917, 13.198], [7.916, 5.77, 13.161], [6.244, 1.969, 15.862], [9.096, 3.884, 16.07], [6.809, 6.676, 11.879], [6.732, 4.347, 10.66], [4.72, 10.528, 17.801], [3.695, 7.231, 15.03], [1.842, 3.563, 15.507], [9.668, 7.425, 17.519], [1.695, 10.524, 15.104], [5.423, 3.721, 14.876]]}, "run_times": ["melt and quench of 2 cells with the learned potential PET-MAD, 64 runs (166 atoms): 2,006 to 6,057 s each on 4 vCPUs (AMD EPYC, Intel Xeon).", "r²SCAN relaxation, 127 runs (166 atoms): 87 to 971 s each on 16 vCPUs (AMD EPYC, Intel Xeon).", "HSE06 single point, 4 runs (166 atoms): 554 to 1,938 s each on 16 vCPUs (AMD EPYC, Intel Xeon)."]}